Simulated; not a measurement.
{"formula": "CrThS3", "space_group": "Pnma", "property": "infrared spectrum", "method": {"name": "r²SCAN, from the harmonic vibrations at Γ and the Born charges, with those charges from Berry phases, and with the electronic permittivity in HSE06", "program": "dft", "known_error": "In our tests of r²SCAN on 200 measured infrared and Raman lines of 41 crystals, half of the frequencies were within 1.6% and nine in ten within 7%, soft ones worst, but no intensity was compared with a measurement; none of those tests was on a magnet."}, "notes": ["In our tests HSE06's electronic permittivity was 5% below the measured one in MnO, and 7 to 25% below PBEsol+U's in four oxides.", "By symmetry, the optical modes are 7Ag + 5B1g + 7B2g + 5B3g, seen in Raman spectra alone; 9B1u + 7B2u + 9B3u, seen in infrared spectra alone; and 8Au, seen in neither.", "Only a few kinds of bond are examined in naming a mode's motion, so it may also stretch others.", "The magnetic order has less symmetry than the atoms, and the modes are averaged over its domains, so any splitting that it causes is left out.", "The lines are at their harmonic, transverse frequencies. Stability away from Γ wasn't calculated. Intensities are areas, averaged over directions and for a mole of the formula as it's written. A relative one has the largest as 100, and is null where symmetry forbids the line. Brackets give the direction of the field that is absorbed. Only the main shares of the kinetic energy are given.", "The values leave out spin–orbit coupling.", "The remaining notes are on the crystal's structure and ground state.", "r²SCAN can choose the wrong magnetic order, or give one to a crystal that really has none."], "caution": "Some of these results are doubtful; see the notes after them.", "structure": {"cell": {"a": 7.478, "b": 8.921, "c": 6.239}, "sites": [["Cr", "4a", 0, 0, 0], ["Th", "4c", 0.1166, 0.25, 0.452], ["S", "4c", 0.4599, 0.25, 0.6352], ["S", "8d", 0.1673, 0.5567, 0.6757]], "relaxed_in": "r²SCAN", "starting_structure": "a calculated one from the Materials Project"}, "values": {"infrared_active_lines": 25, "strongest_line_cm-1": 210, "its_intensity_km_per_mol": 411, "total_intensity_km_per_mol": 2368, "highest_polar_longitudinal_frequency_cm-1": 372, "lines": [{"frequency_cm-1": 50, "symmetry": "Au", "relative_intensity": null, "raman_active": false, "kinetic_energy": "Th 63%, Cr 32%"}, {"frequency_cm-1": 63, "symmetry": "B2g", "relative_intensity": null, "raman_active": true, "kinetic_energy": "Th 95%"}, {"frequency_cm-1": 71, "symmetry": "Ag", "relative_intensity": null, "raman_active": true, "kinetic_energy": "Th 94%"}, {"frequency_cm-1": 73, "symmetry": "B1u (∥ c)", "relative_intensity": 0, "raman_active": false, "kinetic_energy": "Cr 62%, Th 29%"}, {"frequency_cm-1": 74, "symmetry": "B3g", "relative_intensity": null, "raman_active": true, "kinetic_energy": "Th 98%"}, {"frequency_cm-1": 74, "symmetry": "B3u (∥ a)", "relative_intensity": 0, "raman_active": false, "kinetic_energy": "Th 60%, Cr 30%"}, {"frequency_cm-1": 86, "symmetry": "Ag", "relative_intensity": null, "raman_active": true, "kinetic_energy": "Th 95%"}, {"frequency_cm-1": 91, "symmetry": "B1u (∥ c)", "relative_intensity": 38, "raman_active": false, "kinetic_energy": "S 44%, Cr 31%, Th 26%"}, {"frequency_cm-1": 95, "symmetry": "Au", "relative_intensity": null, "raman_active": false, "kinetic_energy": "Cr 67%, Th 20%"}, {"frequency_cm-1": 100, "symmetry": "B1g", "relative_intensity": null, "raman_active": true, "kinetic_energy": "Th 88%"}, {"frequency_cm-1": 100, "symmetry": "B2u (∥ b)", "relative_intensity": 3, "raman_active": false, "kinetic_energy": "Cr 91%", "motion": "stretches Cr–S"}, {"frequency_cm-1": 110, "symmetry": "B2u (∥ b)", "relative_intensity": 40, "raman_active": false, "kinetic_energy": "Cr 45%, S 28%, Th 28%"}, {"frequency_cm-1": 113, "symmetry": "Au", "relative_intensity": null, "raman_active": false, "kinetic_energy": "Cr 49%, S 42%"}, {"frequency_cm-1": 114, "symmetry": "B1u (∥ c)", "relative_intensity": 9, "raman_active": false, "kinetic_energy": "Th 54%, Cr 37%"}, {"frequency_cm-1": 114, "symmetry": "B3u (∥ a)", "relative_intensity": 0, "raman_active": false, "kinetic_energy": "Cr 66%, Th 28%"}, {"frequency_cm-1": 117, "symmetry": "B2g", "relative_intensity": null, "raman_active": true, "kinetic_energy": "Th 87%"}, {"frequency_cm-1": 124, "symmetry": "Au", "relative_intensity": null, "raman_active": false, "kinetic_energy": "Cr 52%, S 43%"}, {"frequency_cm-1": 137, "symmetry": "B3u (∥ a)", "relative_intensity": 28, "raman_active": false, "kinetic_energy": "Cr 44%, S 33%, Th 23%"}, {"frequency_cm-1": 143, "symmetry": "B2u (∥ b)", "relative_intensity": 0, "raman_active": false, "kinetic_energy": "Cr 50%, S 50%"}, {"frequency_cm-1": 149, "symmetry": "B3u (∥ a)", "relative_intensity": 35, "raman_active": false, "kinetic_energy": "S 64%, Th 19%, Cr 17%"}, {"frequency_cm-1": 166, "symmetry": "Ag", "relative_intensity": null, "raman_active": true, "kinetic_energy": "S 96%"}, {"frequency_cm-1": 174, "symmetry": "B2g", "relative_intensity": null, "raman_active": true, "kinetic_energy": "S 89%"}, {"frequency_cm-1": 175, "symmetry": "B1u (∥ c)", "relative_intensity": 0, "raman_active": false, "kinetic_energy": "S 54%, Cr 23%, Th 23%"}, {"frequency_cm-1": 201, "symmetry": "B2u (∥ b)", "relative_intensity": 11, "raman_active": false, "kinetic_energy": "S 84%, Cr 16%"}, {"frequency_cm-1": 202, "symmetry": "Au", "relative_intensity": null, "raman_active": false, "kinetic_energy": "S 91%"}, {"frequency_cm-1": 208, "symmetry": "B1g", "relative_intensity": null, "raman_active": true, "kinetic_energy": "S 94%"}, {"frequency_cm-1": 210, "symmetry": "B3u (∥ a)", "relative_intensity": 100, "raman_active": false, "kinetic_energy": "S 84%"}, {"frequency_cm-1": 210, "symmetry": "B3g", "relative_intensity": null, "raman_active": true, "kinetic_energy": "S 100%"}, {"frequency_cm-1": 212, "symmetry": "B1u (∥ c)", "relative_intensity": 55, "raman_active": false, "kinetic_energy": "S 89%"}, {"frequency_cm-1": 227, "symmetry": "Ag", "relative_intensity": null, "raman_active": true, "kinetic_energy": "S 100%"}, {"frequency_cm-1": 228, "symmetry": "B2u (∥ b)", "relative_intensity": 97, "raman_active": false, "kinetic_energy": "S 82%"}, {"frequency_cm-1": 228, "symmetry": "B1g", "relative_intensity": null, "raman_active": true, "kinetic_energy": "S 99%"}, {"frequency_cm-1": 231, "symmetry": "Ag", "relative_intensity": null, "raman_active": true, "kinetic_energy": "S 99%", "motion": "stretches Cr–S"}, {"frequency_cm-1": 231, "symmetry": "B2g", "relative_intensity": null, "raman_active": true, "kinetic_energy": "S 97%"}, {"frequency_cm-1": 236, "symmetry": "B1g", "relative_intensity": null, "raman_active": true, "kinetic_energy": "S 96%", "motion": "stretches Cr–S"}, {"frequency_cm-1": 236, "symmetry": "B3g", "relative_intensity": null, "raman_active": true, "kinetic_energy": "S 98%", "motion": "stretches Cr–S"}, {"frequency_cm-1": 237, "symmetry": "Au", "relative_intensity": null, "raman_active": false, "kinetic_energy": "S 88%"}, {"frequency_cm-1": 239, "symmetry": "B3u (∥ a)", "relative_intensity": 27, "raman_active": false, "kinetic_energy": "S 50%, Cr 49%"}, {"frequency_cm-1": 247, "symmetry": "Ag", "relative_intensity": null, "raman_active": true, "kinetic_energy": "S 96%"}, {"frequency_cm-1": 259, "symmetry": "B1u (∥ c)", "relative_intensity": 0, "raman_active": false, "kinetic_energy": "S 50%, Cr 49%"}, {"frequency_cm-1": 262, "symmetry": "B2g", "relative_intensity": null, "raman_active": true, "kinetic_energy": "S 99%", "motion": "stretches Cr–S"}, {"frequency_cm-1": 265, "symmetry": "B3g", "relative_intensity": null, "raman_active": true, "kinetic_energy": "S 100%"}, {"frequency_cm-1": 276, "symmetry": "B2g", "relative_intensity": null, "raman_active": true, "kinetic_energy": "S 98%"}, {"frequency_cm-1": 278, "symmetry": "B1u (∥ c)", "relative_intensity": 34, "raman_active": false, "kinetic_energy": "S 66%, Cr 33%", "motion": "stretches Cr–S"}, {"frequency_cm-1": 295, "symmetry": "B3u (∥ a)", "relative_intensity": 8, "raman_active": false, "kinetic_energy": "S 87%"}, {"frequency_cm-1": 300, "symmetry": "Au", "relative_intensity": null, "raman_active": false, "kinetic_energy": "S 53%, Cr 47%", "motion": "stretches Cr–S"}, {"frequency_cm-1": 301, "symmetry": "B2u (∥ b)", "relative_intensity": 0, "raman_active": false, "kinetic_energy": "S 60%, Cr 40%", "motion": "stretches Cr–S"}, {"frequency_cm-1": 301, "symmetry": "Ag", "relative_intensity": null, "raman_active": true, "kinetic_energy": "S 98%"}, {"frequency_cm-1": 303, "symmetry": "B1u (∥ c)", "relative_intensity": 2, "raman_active": false, "kinetic_energy": "S 67%, Cr 31%", "motion": "stretches Cr–S"}, {"frequency_cm-1": 307, "symmetry": "B3u (∥ a)", "relative_intensity": 0, "raman_active": false, "kinetic_energy": "S 77%, Cr 22%", "motion": "stretches Cr–S"}, {"frequency_cm-1": 315, "symmetry": "B3u (∥ a)", "relative_intensity": 18, "raman_active": false, "kinetic_energy": "S 63%, Cr 36%", "motion": "stretches Cr–S"}, {"frequency_cm-1": 322, "symmetry": "B3g", "relative_intensity": null, "raman_active": true, "kinetic_energy": "S 100%", "motion": "stretches Cr–S"}, {"frequency_cm-1": 326, "symmetry": "B1g", "relative_intensity": null, "raman_active": true, "kinetic_energy": "S 99%", "motion": "stretches Cr–S"}, {"frequency_cm-1": 328, "symmetry": "B1u (∥ c)", "relative_intensity": 43, "raman_active": false, "kinetic_energy": "S 86%"}, {"frequency_cm-1": 333, "symmetry": "B2g", "relative_intensity": null, "raman_active": true, "kinetic_energy": "S 99%"}, {"frequency_cm-1": 355, "symmetry": "Au", "relative_intensity": null, "raman_active": false, "kinetic_energy": "S 67%, Cr 33%", "motion": "stretches Cr–S"}, {"frequency_cm-1": 356, "symmetry": "B2u (∥ b)", "relative_intensity": 27, "raman_active": false, "kinetic_energy": "S 68%, Cr 32%", "motion": "stretches Cr–S"}]}, "ground_state": {"method": "r²SCAN", "program": "dft", "energy_above_hull_meV_per_atom": 0, "magnetic_order": "antiferromagnetic"}, "notes_on_the_results": {"notes": ["The second strongest line, at 228 cm⁻¹, is 97% as strong as the strongest, so a small error could make them change places.", "The Born charges, as means over directions and each element's atoms, are 1.48 for Cr, 5.98 for Th and −2.49 for S. A line's dipole needn't follow from the mean Born charges, since their principal values run from 1.01 to 1.83 for Cr and from −3.23 to −1.60 for S.", "The remaining notes are on the crystal's structure and ground state.", "In its magnetic order, a distortion shifts atoms by up to 0.03 Å, which is averaged out in the structure that is given.", "Without a U, the gap in r²SCAN of a compound with moments on an open d shell can be several times too narrow."]}, "run_times": {"this_property": ["r²SCAN finite-difference Γ-point phonons with their ground state (40 atoms, 48 k-points, spin-polarised): 44 min on 16 vCPUs (AMD EPYC).", "r²SCAN single point with Berry-phase polarisation, 35 runs (40 atoms, 90 k-points, spin-polarised): 72 s to 4.2 min each on 16 vCPUs, summing to 1.7 h.", "HSE06 single point (40 atoms, 12 k-points, spin-polarised): 2.1 min on 16 vCPUs (AMD EPYC).", "HSE06 DFPT permittivity and Born charges with their ground state (40 atoms, 12 k-points, further k-points of its own for the field's response, spin-polarised): 21 min on 32 vCPUs (AMD EPYC).", "Together these used 51 vCPU-hours."]}}